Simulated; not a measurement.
{"formula": "Zr4CAs2N", "space_group": "P-3m1", "property": "relaxed structure and formation energy", "method": {"name": "r²SCAN", "program": "dft", "known_error": "On compounds other than oxides and halides in our tests, it missed measured formation enthalpies by 0.06 eV per atom and volumes by 1.6% on average. Its competing phases and elements may have used any of our builds. Put on one zero, their energies agreed within 0.13 meV per atom in nine of ten, but about one magnetic run in fifty ended in another state."}, "notes": ["A learned potential took the relaxation's first steps, and DFT finished it. No distortion of lower symmetry was looked for, except any that an order of spins or orbitals brings, so the crystal may be unstable against one.", "The hull is built from a list of measured and predicted phases of these elements, in the same method. Most of those were relaxed by a learned potential and then loosely by DFT, which in a few left the potential's cell as it was.", "In our tests the cohesive energies of 22 transition metals missed by 0.4 eV per atom on average, and a compound carries its elements' errors in proportion.", "The states at the Fermi level are averaged over about 0.1 eV.", "A label such as Zr1 counts that element's sites, in the structure's order.", "Our list of phases has no other structure of this formula, so none was compared."], "values": {"formation_energy_eV_per_atom": -1.341, "energy_above_hull_meV_per_atom": 92, "cohesive_energy_eV_per_atom": 6.45, "band_gap_eV": 0.0, "states_at_fermi_level_per_eV_per_atom": 0.37, "unenhanced_sommerfeld_coefficient_mJ_per_K2_per_mol_of_atoms": 0.87, "density_g_per_cm3": 6.94, "volume_Å3_per_atom": 16.18, "magnetic_order": "none", "dimensions_of_bonding": 3, "is_polar": false, "nearest_neighbours_Å": {"Zr–N": 2.34, "Zr–C": 2.36, "Zr–As": 2.73}, "neighbours": {"Zr1": "3 C at 2.36 Å, 3 As at 2.76 Å and 10 Zr (3 at 3.21, 6 at 3.47 and 1 at 3.74 Å) [ZrC₃As₃ octahedron, angles 78 to 95°]", "Zr2": "3 N at 2.34 Å, 3 As at 2.73 Å and 10 Zr (3 at 3.13, 6 at 3.47 and 1 at 3.74 Å) [ZrN₃As₃ octahedron, angles 79 to 96°]", "C": "6 Zr at 2.36 Å", "As": "6 Zr (3 at 2.73 and 3 at 2.76 Å)", "N": "6 Zr at 2.34 Å"}, "lowest_mixture_of_other_formulas": [{"formula": "ZrAs", "space_group": "P6_3/mmc", "share_of_atoms": 0.5, "formation_energy_eV_per_atom": -1.332, "structure_is_from": "the Materials Project"}, {"formula": "Zr2CN", "space_group": "I4_1/amd", "share_of_atoms": 0.5, "formation_energy_eV_per_atom": -1.534, "structure_is_from": "our own calculations"}], "energy_above_that_mixture_meV_per_atom": 92}, "structure": {"cell": {"a": 3.471, "c": 12.402}, "sites": [["Zr", "2d", "1/3", "2/3", 0.101], ["Zr", "2d", "1/3", "2/3", 0.4029], ["C", "1a", 0, 0, 0], ["As", "2d", "1/3", "2/3", 0.7463], ["N", "1b", 0, 0, 0.5]], "relaxed_in": "r²SCAN", "before_relaxation": {"source": "a calculated one from the Open Quantum Materials Database", "space_group": "P-3m1", "cell": {"a": 3.462, "c": 12.542}, "sites": [["Zr", "2d", "1/3", "2/3", 0.1002], ["Zr", "2d", "1/3", "2/3", 0.4032], ["C", "1a", 0, 0, 0], ["As", "2d", "1/3", "2/3", 0.7469], ["N", "1b", 0, 0, 0.5]]}}, "notes_on_the_results": {"notes": ["Through its 3 C and 3 As, Zr1 shares a face with 1 Zr, edges with 9 Zr, and corners with 9 Zr (Zr–C/As–Zr 137 to 180°). Through its 3 As and 3 N, Zr2 shares a face with 1 Zr, edges with 9 Zr, and corners with 9 Zr (Zr–N/As–Zr 137 to 180°).", "The formation energy is relative to ω-Zr (lower in r²SCAN than its usual form), graphite, black As (not its usual form) and N₂ molecules.", "No lower state came from starting with parallel spins."]}, "run_times": {"relaxation_and_ground_state": ["The learned potential PET-MAD, first guess at the structure, which DFT may not use (8 atoms): 13 s on 4 vCPUs (AMD EPYC).", "r²SCAN single point, 5 runs (8 atoms): from 12 s (300 k-points, spin-polarised, light settings) to 30 s (784 k-points) on 4 vCPUs (Intel Xeon), summing to 89 s.", "r²SCAN relaxation, 2 runs (8 atoms): 9 s (784 k-points, 4 steps) and 12 s (363 k-points, 6 steps) on 16 vCPUs.", "r²SCAN single point with band energies (8 atoms, 450 k-points, bands at 182 k-points): 11 s on 16 vCPUs (Intel Xeon).", "Together these used 15 vCPU-minutes."]}}